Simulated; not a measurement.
{"formula": "KAcPo2", "space_group": "R-3m", "property": "relaxed structure and formation energy", "method": {"name": "r²SCAN+rVV10", "program": "our DFT code", "known_error": "On compounds with a large volume per atom in our tests, it missed measured formation enthalpies by 0.06 eV per atom and volumes by 1.7% on average."}, "notes": ["A learned potential took the relaxation's first steps, and DFT finished it. No distortion of lower symmetry was looked for, except any that an order of spins or orbitals brings, so the crystal may be unstable against one.", "The values with spin–orbit coupling rest on a further run, with no atom moved. All the others leave it out. In our tests on six compounds, our DFT code and VASP differed by 0.01 eV per atom on average in the coupling's effect on the formation energy.", "The hull is built from a list of measured and predicted phases of these elements, in the same method. Most of those were relaxed by a learned potential and then loosely by DFT, which in a few left the potential's cell as it was.", "Without spin–orbit coupling, which lowers free atoms of Tl, Pb, Bi and Po, the cohesive energy is too high.", "The density takes Po's mass number as 209.", "The formation energy is relative to bcc K, fcc Ac and simple cubic Po.", "Our list of phases has no other structure of this formula, so none was compared.", "Nearly all the compounds of Po from which the hull is built are copies of like elements' compounds, so a missing competing phase is likelier than usual.", "Without spin–orbit coupling, the gap in r²SCAN+rVV10 of a compound of Pb, Bi or Po can be far wider than the real one, as it is in PbTe and Bi₂Te₃.", "With spin–orbit coupling a gap in r²SCAN+rVV10 is usually too narrow, so it needn't be nearer the real one than the gap without."], "structure": {"cell": {"a": 4.904, "c": 24.85}, "sites": [["K", "3a", 0, 0, 0], ["Ac", "3b", 0, 0, 0.5], ["Po", "6c", 0, 0, 0.2436]], "relaxed_in": "r²SCAN+rVV10", "before_relaxation": {"source": "a guess, made by putting other elements into another crystal's structure, with its cell estimated from like compounds, by learned potentials and a fit to DFT's volumes", "space_group": "R-3m", "cell": {"a": 4.914, "c": 24.902}, "sites": [["K", "3a", 0, 0, 0], ["Ac", "3b", 0, 0, 0.5], ["Po", "6c", 0, 0, 0.2439]]}}, "values": {"formation_energy_eV_per_atom": -1.5, "energy_above_hull_meV_per_atom": 0, "cohesive_energy_eV_per_atom": 3.91, "band_gap_eV": 1.92, "gap_is_direct": false, "least_direct_gap_eV": 2.4, "density_g_per_cm3": 6.58, "volume_Å3_per_atom": 43.13, "magnetic_order": "none", "formation_energy_with_spin_orbit_eV_per_atom": -1.405, "band_gap_with_spin_orbit_eV": 1.19, "least_direct_gap_with_spin_orbit_eV": 1.75, "dimensions_of_bonding": 3, "is_polar": false, "nearest_neighbours_Å": {"Ac–Po": 3.42, "K–Po": 3.6}, "neighbours": {"K": "6 Po at 3.60 Å [octahedron, angles 86 to 94°]", "Ac": "6 Po at 3.42 Å [octahedron]", "Po": "3 Ac at 3.42 Å and 3 K at 3.60 Å"}, "lowest_mixture_of_other_formulas": [{"formula": "Ac2Po3", "space_group": "I-42d", "share_of_atoms": 0.625, "formation_energy_eV_per_atom": -1.597, "structure_is_by_analogy": true}, {"formula": "K2Po", "space_group": "Pnma", "share_of_atoms": 0.375, "formation_energy_eV_per_atom": -1.07, "structure_is_by_analogy": true}], "energy_above_that_mixture_meV_per_atom": -101}, "notes_on_the_results": {"notes": ["The relaxed crystal is itself among the listed phases, one built by analogy with a form of KLaTe₂.", "Polonium and actinium have no stable isotopes, so this crystal is radioactive.", "No moments survive from a start with parallel spins.", "The band gap is indirect, from Γ to the zone-boundary point k = (0, 0.5, 1). The least direct gap lies at the zone-boundary point k = (0, 0.5, 1). Here k is in the reciprocal axes of the conventional cell."]}, "run_times": {"relaxation_and_ground_state": ["The learned potential PET-MAD, first guess at the structure, which DFT may not use (4 atoms): 9 s on 4 vCPUs (Intel Xeon).", "Our DFT code, r²SCAN+rVV10 single point, 2 runs (4 atoms): 16 s (32 k-points) and 31 s (64 k-points, spin-polarised) on 4 vCPUs (Intel Xeon).", "Our DFT code, r²SCAN+rVV10 relaxation, 2 runs (4 atoms): 44 s (256 k-points, 2 steps) and 2.0 min (64 k-points, 12 steps) on 4 vCPUs (Intel Xeon).", "Our DFT code, r²SCAN+rVV10 single point with band energies, 2 runs (4 atoms, 64 k-points): 21 s (bands at 26 k-points) and 25 s (bands at 56 k-points) on 4 vCPUs (Intel Xeon).", "Our DFT code, r²SCAN+rVV10+SOC single point with band energies (4 atoms, 32 k-points, bands at 10 k-points): 70 s on 4 vCPUs (Intel Xeon).", "Our DFT code, r²SCAN+rVV10+SOC single point with band energies (4 atoms, 32 k-points, with a search for the band edges over many further k-points): 27 s on 16 vCPUs (AMD EPYC).", "Together these used 30 vCPU-minutes."]}}